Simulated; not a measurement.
{"formula": "C10H16O5", "space_group": "P-1", "property": "effective masses", "method": {"name": "r²SCAN+rVV10 without spin–orbit coupling or phonons, as the bare bands' conductivity masses, averaged over each edge's carriers at 300 K", "program": "The DFT code and BoltzTraP2 26.3.1"}, "notes": ["A carrier's mass is the harmonic mean over directions.", "The distance to the next band is the least at one k-point, among the states within 0.1 eV of the edge.", "A density-of-states mass gives the effective density of states at 300 K, and can lie under the conductivity mass where a band isn't parabolic.", "Coordinates of k are in the reciprocal axes of the conventional cell.", "The remaining notes are on the crystal's structure and ground state.", "In a crystal of molecules, the gap in r²SCAN+rVV10 was typically 35 to 45% narrower than by G₀W₀ in our tests."], "values": {"electron_mass_mₑ": 5.5, "electron_masses_by_direction_mₑ": {"at 13° from a": 2.8, "at 13° from b": 6.9, "normal to the ab plane": 24}, "electron_density_of_states_mass_mₑ": 4.4, "effective_density_of_conduction_states_at_300_K_per_cm3": 2.3e+20, "conduction_bottom_at": "zone-boundary point k = (0, 0.5, 0.5)", "distance_to_the_next_conduction_band_eV": 0.1, "hole_mass_mₑ": 8.7, "hole_masses_by_direction_mₑ": {"at 4° from b": 3.8, "at 20° from the normal to the bc plane": 23, "at 18° from the normal to the ab plane": 30}, "hole_density_of_states_mass_mₑ": 5.9, "effective_density_of_valence_states_at_300_K_per_cm3": 3.6e+20, "valence_top_at": "zone-boundary point k = (0.5, 0.5, 0.5)", "distance_to_the_next_valence_band_eV": 0.08}, "structure": {"cell": {"a": 6.245, "b": 6.399, "c": 13.887, "alpha": 86.62, "beta": 89.63, "gamma": 64.22}, "sites": [["C", "2i", 0.0119, 0.4875, 0.3338], ["C", "2i", 0.0453, 0.2581, 0.6559], ["C", "2i", 0.1587, 0.7639, 0.3956], ["C", "2i", 0.1563, 0.0504, 0.911], ["C", "2i", 0.1612, 0.5392, 0.735], ["C", "2i", 0.1618, 0.4134, 0.8319], ["C", "2i", 0.2236, 0.1528, 0.821], ["C", "2i", 0.2622, 0.1391, 0.5926], ["C", "2i", 0.3219, 0.4368, 0.9065], ["C", "2i", 0.485, 0.0089, 0.7987], ["H", "2i", -0.0129, 0.5949, 0.5952], ["H", "2i", -0.029, 0.1565, 0.9277], ["H", "2i", -0.0165, 0.4908, 0.862], ["H", "2i", 0.1208, 0.9467, 0.3989], ["H", "2i", 0.1106, 0.723, 0.7444], ["H", "2i", 0.1925, 0.4038, 0.3064], ["H", "2i", 0.1884, 0.681, 0.4684], ["H", "2i", 0.1787, 0.8759, 0.8983], ["H", "2i", 0.2671, 0.0414, 0.9729], ["H", "2i", 0.3199, 0.6759, 0.3549], ["H", "2i", 0.3393, 0.4694, 0.7052], ["H", "2i", 0.4025, 1.0034, 0.1392], ["H", "2i", 0.4125, 0.4977, 0.0731], ["H", "2i", 0.4749, 0.8504, 0.5458], ["H", "2i", 0.4544, 0.9178, 0.2626], ["H", "2i", 0.4883, 0.1659, 0.2161], ["O", "2i", 0.0694, 0.137, 0.7475], ["O", "2i", 0.2838, 0.4288, 0.9935], ["O", "2i", 0.3342, 0.2516, 0.5377], ["O", "2i", 0.35, 0.9117, 0.5965], ["O", "2i", 0.503, 0.4681, 0.8721]], "relaxed_in": "r²SCAN+rVV10", "starting_structure": "a measured one from the Crystallography Open Database"}, "ground_state": {"method": "r²SCAN+rVV10", "program": "dft", "energy_above_hull_meV_per_atom": 127, "magnetic_order": "none"}, "notes_on_the_results": {"notes": ["The remaining notes are on the crystal's structure and ground state.", "Its volume ends 5% smaller than in the measured structure from which it began. The calculation leaves out thermal and zero-point expansion."], "on_the_method": {"known_error": "We have no test on crystals of molecules or on bands as narrow as its electrons' and holes', whose masses depend strongly on the functional, and whose real carriers often hop as small polarons."}}, "run_times": {"this_property": ["r²SCAN+rVV10 single point with band energies, 4 runs (62 atoms, 24 k-points): from 25 s (bands at 62 k-points) to 71 s (bands at 320 k-points) on 16 vCPUs (Intel Xeon), summing to 3.1 min.", "BoltzTraP2, band interpolation and Boltzmann transport (62 atoms, 6 bands, 281 irreducible k-points): 2 s on 4 vCPUs (AMD EPYC).", "Together these used 50 vCPU-minutes."]}}